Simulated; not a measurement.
{"formula": "Ca3Pt5Ga6", "space_group": "Pmmn", "property": "orbital make-up of the electronic states", "method": {"name": "r²SCAN, with Löwdin's projections of the states", "program": "our DFT code", "known_error": "In our tests on 61 crystals, our DFT code and VASP agreed within 0.05 eV on a centre and 1 point on a share nine times in ten, but another choice of orbitals often changes a share by 10 to 60% of itself, and typically moves a centre by 0.1 eV, or by 0.3 for an early metal's d and 0.7 for a metal's p."}, "notes": ["Our DFT code projects the states on free atoms' orbitals, made orthogonal by Löwdin's method, and our own script averages over energy, so counts and shares are approximate.", "A shell's centre is the mean energy of the middle 80% of its filled states, over all its element's atoms, and its marks are the means around their 10% and 90% points. Its count includes its share of the bonds, so a formally empty shell has one too.", "Energies are from the Fermi level, and states are counted down to −12 eV, or −17 for Ga 4s and Ga 4p. A shell may have gaps between its marks, so its centre is a mean and needn't be a level. Weight in a distant band can pull a mark far out, and the centre too.", "Densities of states are of both spins, and are converged to about 5%, except beside narrow peaks and in dips. Those at the Fermi level are averaged over about 0.1 eV, so beside a steep edge they take in its tail.", "The rest of the states lies in shells that aren't named, such as most elements' outer s, or in no orbital, as between the atoms. Most metals' empty p shells aren't projected on, so their neighbours' counts and shares take in part of that weight.", "The empty d shell of Ca is projected on for the shares, and not for the counts.", "The d shell of Ca is wide enough to take in part of the neighbours' states, so its weight at the Fermi level can be too high.", "These states are calculated without spin–orbit coupling, which would split Pt 5d."], "structure": {"origin_choice": 2, "cell": {"a": 4.237, "b": 12.819, "c": 9.356}, "sites": [["Ca", "2a", 0.25, 0.25, 0.2412], ["Ca", "4e", 0.25, 0.5543, 0.249], ["Pt", "2a", 0.25, 0.25, 0.7002], ["Pt", "4e", 0.25, 0.134, 0.9646], ["Pt", "4e", 0.25, 0.591, 0.6298], ["Ga", "2b", 0.25, 0.75, 0.08], ["Ga", "2b", 0.25, 0.75, 0.4637], ["Ga", "4e", 0.25, 0.0967, 0.5194], ["Ga", "4e", 0.25, 0.5675, 0.9077]], "relaxed_in": "r²SCAN", "starting_structure": "a calculated one from the Alexandria database"}, "values": {"filled_shells": {"Pt 5d": {"electrons_per_atom": 9.1, "centre_eV": -3.55, "lower_mark_eV": -5.2, "upper_mark_eV": -2.1}, "Ga 4s": {"electrons_per_atom": 1.3, "centre_eV": -6.75, "lower_mark_eV": -9.4, "upper_mark_eV": -1.6}, "Ga 4p": {"electrons_per_atom": 2.3, "centre_eV": -3.49, "lower_mark_eV": -7.4, "upper_mark_eV": -0.5}}, "states_at_the_fermi_level_per_eV_per_atom": 0.47, "mean_states_per_eV_per_atom_in_ranges_from_the_fermi_level": {"−1.5 to 0 eV": 0.38, "−0.3 to 0 eV": 0.43, "0 to 0.3 eV": 0.42, "0 to 1.5 eV": 0.34}, "shares_at_the_fermi_level_percent": {"Ga 4p": 45, "Pt 5d": 21, "Ca 3d": 16, "Ga 4s": 7, "the rest": 10}, "states_at_the_fermi_level_per_eV_per_atom_of_its_element": {"Ca 3d": 0.35, "Pt 5d": 0.28, "Ga 4s": 0.078, "Ga 4p": 0.5}}, "ground_state": {"method": "r²SCAN", "program": "our DFT code", "energy_above_hull_meV_per_atom": 20, "magnetic_order": "none"}, "notes_on_the_results": {"notes": ["Within 1.5 eV of the Fermi level the density of states, per eV and atom and averaged over about 0.1 eV, is highest (0.47) at the Fermi level. Within 1.5 eV of the Fermi level it is lowest (0.21) at the upper end of that range."]}, "run_times": {"this_property": ["Our DFT code, r²SCAN single point with density of states, 2 runs (28 atoms, 108 k-points, 560-point k-mesh for the density of states): 2.5 min each on 16 vCPUs (Intel Xeon).", "Of these, the runs added for the analysis of the shells (methods run: r²SCAN) used 41 vCPU-minutes.", "Of these, the runs added for the analysis of the Fermi level (methods run: r²SCAN) used 41 vCPU-minutes.", "A calculation may also rest on runs that weren't added for it."]}}